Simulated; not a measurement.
{"material": "amorphous Y₀.₇Si₀.₃O₁.₆₅ on GaN", "family": "amorphous insulators on GaN and silicon carbide", "design": {"channel": "GaN", "host": "Y", "guest": "Si", "share": 0.3, "nitrogen": 0}, "what": "one cell of amorphous Y₀.₇Si₀.₃O₁.₆₅", "formula": "Y28O66Si12", "method": "Quenched from the melt with the learned potential PET-MAD, which also gave the vibrations, and relaxed with its cell in r²SCAN (our DFT code). The gap with vibrations is from one snapshot, so its difference from the gap at rest is noisy. A gap is at Γ. It passes over one filled level for every 20 anions, and up to as many empty ones that are spread over fewer than ten atoms. The optical permittivity is from r²SCAN in VASP.", "check_against_measurements": {"summary": "Barriers for holes were compared with 18 photoemission values from three groups, mostly of simple oxides on GaN. A change of insulator within one group's values was 0.63 eV off, against 1.03 eV for predicting no change, but among the metal oxides alone it was hardly better than predicting no change. Barriers for electrons failed the same check (1.6 eV off, no better than no change), and oxynitrides, the interface's own dipole and the other properties are unchecked.", "properties": {"barrier for holes": {"bar": "missed, with an error in a change of 0.63 eV, where 0.5 was allowed and predicting no change gives 1.03", "least_change_taken_as_resolved": "0.65 eV"}}, "failed": {"barrier for electrons": "an error in a change of 1.63 eV, against a bar of 0.50 and 1.60 for predicting no change"}}, "known_limit": "Against 12 measured cases on GaN and SiC, ten of this method's conduction edges were within about 0.8 eV, as often high as low. MgO's was about 3 eV too low, and that of an oxide of Al and Ti 1.5 eV too high. So a change in the barrier for electrons between insulators was no better than predicting none.", "caveats": ["By our own rule, a cell is partly crystallised if its cations' strongest Bragg peak is over half a perfect crystal's. Glassy ones have 0.15 to 0.4 of it, and some lie between.", "The hybrid's gaps of these glasses can miss those of real films by about 2 eV either way. Silica's is 9.9 eV against a measured 8.9 (Afanas'ev and Stesmans, 2000), and MgO's barriers on GaN are 2.3 eV for holes and 0.1 for electrons, against a measured 1.2 and 2.8 (Supardan and colleagues, 2019)."], "quench_ps": 13.8, "partly_crystallised": false, "density_g_cm3": 4.316, "optical_permittivity_zz": 3.274, "gap_ev": {"r2scan": 4.381, "hse06": 5.395, "dielectric_dependent_pbe0": 6.635, "dielectric_dependent_pbe0_with_vibrations": 6.542}, "cations": {"Si": {"anions_around": 4.0, "median_bond_angstrom": 1.632}, "Y": {"anions_around": 6.571, "median_bond_angstrom": 2.309}}, "largest_force_left_ev_angstrom": 0.045, "structure_from_learned_potential": {"lattice_angstrom": [[11.455, 0.0, 0.0], [0.0, 11.455, 0.0], [0.0, 0.0, 11.455]], "sites_fractional": [["O", 0.537, 0.6984, 0.2153], ["Si", 0.9673, 0.417, 0.4988], ["Y", 0.1088, 0.0805, 0.4386], ["Y", 0.191, 0.346, 0.3696], ["Si", 0.8492, 0.5462, 0.8882], ["Si", 0.3595, 0.3899, 0.1178], ["O", 0.6908, 0.0945, 0.6485], ["O", 0.8736, 0.7509, 0.222], ["O", 0.0261, 0.7862, 0.8576], ["O", 0.9403, 0.1599, 0.7813], ["O", 0.0494, 0.2177, 0.3179], ["O", 0.3297, 0.4262, 0.984], ["Y", 0.4462, 0.0106, 0.0314], ["Y", 0.9357, 0.3123, 0.0013], ["O", 0.6067, 0.0924, 0.9719], ["Y", 0.5282, 0.1373, 0.7381], ["Si", 0.4992, 0.7268, 0.0829], ["Y", 0.6867, 0.48, 0.1103], ["Si", 0.0791, 0.169, 0.7564], ["Y", 0.3872, 0.5784, 0.8671], ["O", 0.3099, 0.4761, 0.7227], ["O", 0.7853, 0.7889, 0.4653], ["O", 0.791, 0.8846, 0.9248], ["O", 0.8672, 0.9039, 0.6681], ["O", 0.7552, 0.4414, 0.9144], ["Si", 0.6532, 0.4958, 0.4046], ["Y", 0.9348, 0.6091, 0.3388], ["O", 0.1139, 0.2389, 0.0337], ["O", 0.4845, 0.1659, 0.424], ["Y", 0.9463, 0.9576, 0.8318], ["O", 0.1361, 0.2915, 0.7937], ["O", 0.3548, 0.7224, 0.0915], ["Y", 0.2667, 0.2435, 0.93], ["O", 0.1333, 0.7578, 0.1364], ["O", 0.5522, 0.8485, 0.0361], ["Y", 0.5345, 0.2572, 0.2536], ["O", 0.4703, 0.9417, 0.6738], ["Y", 0.7898, 0.0297, 0.0572], ["Y", 0.3699, 0.0083, 0.3567], ["O", 0.3785, 0.0932, 0.8701], ["O", 0.5314, 0.3056, 0.617], ["O", 0.4052, 0.7245, 0.6018], ["O", 0.0765, 0.6598, 0.6694], ["Y", 0.2147, 0.7544, 0.5067], ["Y", 0.6668, 0.7457, 0.877], ["O", 0.5945, 0.9379, 0.3976], ["O", 0.8233, 0.6395, 0.9939], ["O", 0.7406, 0.5814, 0.3253], ["O", 0.8031, 0.6128, 0.7695], ["Y", 0.8648, 0.1449, 0.6019], ["O", 0.3593, 0.3533, 0.4729], ["O", 0.09, 0.3918, 0.5616], ["O", 0.976, 0.4836, 0.8805], ["O", 0.3756, 0.2468, 0.1112], ["O", 0.5944, 0.2824, 0.8457], ["O", 0.9058, 0.0469, 0.4532], ["O", 0.2763, 0.582, 0.4484], ["Y", 0.3759, 0.5941, 0.2894], ["O", 0.9027, 0.1619, 0.144], ["Y", 0.1282, 0.4772, 0.7353], ["Y", 0.6886, 0.9207, 0.5768], ["O", 0.625, 0.7819, 0.6876], ["O", 0.0018, 0.4327, 0.3585], ["O", 0.91, 0.5429, 0.5253], ["Y", 0.0815, 0.0941, 0.155], ["O", 0.2606, 0.1547, 0.3432], ["O", 0.6985, 0.1514, 0.3074], ["O", 0.5545, 0.6232, 0.0014], ["O", 0.2039, 0.8329, 0.7103], ["O", 0.3666, 0.1611, 0.6218], ["O", 0.1397, 0.0634, 0.8294], ["Si", 0.4335, 0.2471, 0.5294], ["Y", 0.9661, 0.7727, 0.0495], ["Y", 0.6867, 0.7662, 0.305], ["Y", 0.2772, 0.0062, 0.6922], ["O", 0.5324, 0.5462, 0.7477], ["O", 0.2031, 0.6386, 0.8546], ["O", 0.0844, 0.9631, 0.2939], ["O", 0.4787, 0.4462, 0.1735], ["O", 0.5224, 0.5532, 0.4009], ["O", 0.8596, 0.409, 0.1476], ["O", 0.9746, 0.9645, 0.0383], ["O", 0.633, 0.2962, 0.0815], ["O", 0.6661, 0.3804, 0.3211], ["Y", 0.8945, 0.7135, 0.6148], ["Si", 0.6557, 0.2274, 0.96], ["Si", 0.6398, 0.0256, 0.2939], ["Y", 0.4232, 0.5204, 0.5763], ["O", 0.2922, 0.9464, 0.1406], ["O", 0.7926, 0.1969, 0.946], ["O", 0.737, 0.943, 0.2275], ["O", 0.2998, 0.7859, 0.306], ["O", 0.0238, 0.7482, 0.4439], ["O", 0.2536, 0.9513, 0.5006], ["Si", 0.1331, 0.7337, 0.7806], ["Si", 0.2581, 0.8098, 0.17], ["O", 0.5207, 0.0509, 0.2149], ["O", 0.456, 0.766, 0.8316], ["Si", 0.4802, 0.799, 0.6964], ["Y", 0.9271, 0.8909, 0.351], ["Y", 0.6616, 0.4285, 0.7216], ["Y", 0.8628, 0.2731, 0.2935], ["O", 0.8747, 0.3101, 0.5069], ["O", 0.0935, 0.1309, 0.6212], ["O", 0.6771, 0.4849, 0.5409], ["O", 0.2646, 0.4369, 0.2152]]}, "structure_after_r2scan": {"lattice_angstrom": [[11.299, -0.205, -0.001], [-0.205, 11.674, -0.187], [-0.001, -0.187, 11.33]], "sites_fractional": [["O", 0.5283, 0.696, 0.2212], ["Si", 0.9721, 0.4361, 0.4855], ["Y", 0.1091, 0.0725, 0.4448], ["Y", 0.1898, 0.3369, 0.3829], ["Si", 0.8407, 0.5498, 0.9027], ["Si", 0.3667, 0.3703, 0.1173], ["O", 0.6943, 0.0876, 0.6483], ["O", 0.87, 0.7559, 0.2174], ["O", 0.0372, 0.8037, 0.8679], ["O", 0.9289, 0.1324, 0.748], ["O", 0.0374, 0.21, 0.338], ["O", 0.3331, 0.415, 0.988], ["Y", 0.4535, 0.02, 0.0379], ["Y", 0.9583, 0.323, 0.0029], ["O", 0.6183, 0.0997, 0.9635], ["Y", 0.5415, 0.1312, 0.7499], ["Si", 0.4983, 0.727, 0.0863], ["Y", 0.6831, 0.4849, 0.1205], ["Si", 0.0638, 0.181, 0.731], ["Y", 0.3762, 0.5775, 0.8769], ["O", 0.2949, 0.4562, 0.7411], ["O", 0.7745, 0.7849, 0.4582], ["O", 0.7923, 0.8932, 0.9322], ["O", 0.847, 0.8554, 0.6841], ["O", 0.7423, 0.4497, 0.9339], ["Si", 0.6566, 0.505, 0.4116], ["Y", 0.9366, 0.5957, 0.2947], ["O", 0.1325, 0.2408, 0.0346], ["O", 0.479, 0.168, 0.4263], ["Y", 0.9397, 0.9532, 0.8146], ["O", 0.0907, 0.2985, 0.8097], ["O", 0.352, 0.7124, 0.083], ["Y", 0.2639, 0.2413, 0.9035], ["O", 0.132, 0.7596, 0.1302], ["O", 0.5533, 0.8502, 0.0497], ["Y", 0.545, 0.2589, 0.2641], ["O", 0.4837, 0.9271, 0.677], ["Y", 0.8005, 0.0476, 0.0544], ["Y", 0.3729, 0.0104, 0.3496], ["O", 0.3792, 0.0813, 0.8728], ["O", 0.5443, 0.3017, 0.6201], ["O", 0.3972, 0.7157, 0.6046], ["O", 0.0279, 0.6503, 0.6851], ["Y", 0.2162, 0.7465, 0.4895], ["Y", 0.6707, 0.7502, 0.8815], ["O", 0.5998, 0.9423, 0.395], ["O", 0.8242, 0.6569, 0.9952], ["O", 0.7266, 0.5883, 0.3134], ["O", 0.7845, 0.595, 0.7792], ["Y", 0.8518, 0.1631, 0.5707], ["O", 0.3496, 0.3383, 0.4984], ["O", 0.0879, 0.424, 0.5631], ["O", 0.968, 0.4917, 0.8949], ["O", 0.3923, 0.2329, 0.1058], ["O", 0.5941, 0.2872, 0.8561], ["O", 0.9137, 0.0142, 0.4887], ["O", 0.2729, 0.5675, 0.4464], ["Y", 0.3779, 0.578, 0.2901], ["O", 0.9118, 0.1883, 0.1387], ["Y", 0.1103, 0.4826, 0.7461], ["Y", 0.6938, 0.9128, 0.581], ["O", 0.6268, 0.7624, 0.6823], ["O", 0.0187, 0.4301, 0.3466], ["O", 0.9099, 0.5565, 0.4824], ["Y", 0.0863, 0.11, 0.1666], ["O", 0.2535, 0.1462, 0.3297], ["O", 0.717, 0.1557, 0.3411], ["O", 0.5566, 0.6268, 0.0037], ["O", 0.1794, 0.8264, 0.6853], ["O", 0.3769, 0.1512, 0.6362], ["O", 0.1495, 0.0859, 0.7842], ["Si", 0.4361, 0.2408, 0.5425], ["Y", 0.9657, 0.8018, 0.0506], ["Y", 0.6883, 0.7777, 0.2908], ["Y", 0.2924, 0.9858, 0.6951], ["O", 0.5159, 0.541, 0.7503], ["O", 0.2003, 0.6472, 0.8329], ["O", 0.0726, 0.9681, 0.2849], ["O", 0.4882, 0.4353, 0.1728], ["O", 0.5153, 0.5306, 0.4117], ["O", 0.8733, 0.4392, 0.1562], ["O", 0.9822, 0.9894, 0.0296], ["O", 0.6568, 0.2897, 0.0975], ["O", 0.6773, 0.3839, 0.3369], ["Y", 0.837, 0.6767, 0.6104], ["Si", 0.6691, 0.2364, 0.9633], ["Si", 0.656, 0.0334, 0.3019], ["Y", 0.4016, 0.5134, 0.5849], ["O", 0.3135, 0.9319, 0.1539], ["O", 0.8075, 0.2156, 0.9359], ["O", 0.7514, 0.959, 0.2256], ["O", 0.2994, 0.766, 0.3039], ["O", 0.0446, 0.7313, 0.407], ["O", 0.2589, 0.953, 0.4967], ["Si", 0.1129, 0.734, 0.7702], ["Si", 0.263, 0.7985, 0.169], ["O", 0.5412, 0.065, 0.2177], ["O", 0.4587, 0.762, 0.8352], ["Si", 0.4839, 0.7856, 0.6974], ["Y", 0.9382, 0.8698, 0.3648], ["Y", 0.652, 0.4345, 0.7318], ["Y", 0.8651, 0.2923, 0.2904], ["O", 0.8729, 0.3336, 0.4998], ["O", 0.0766, 0.1934, 0.5912], ["O", 0.6924, 0.519, 0.5501], ["O", 0.275, 0.4108, 0.2227]]}, "run_times": ["r²SCAN and HSE06 on the channel's crystal in our DFT code (4 atoms): 11 s on 16 vCPUs (Intel Xeon).", "melt, quench and vibrations of the glass with PET-MAD, 6 runs (106 atoms): 1,943 to 2,225 s each on 4 vCPUs (AMD EPYC).", "r²SCAN relaxation of the glass in our DFT code, 6 runs (106 atoms): 108 to 1,017 s each on 16 vCPUs (AMD EPYC, Intel Xeon).", "levels of the glass in our DFT code, once with HSE06 and twice with dielectric-dependent PBE0, 6 runs (106 atoms): 289 to 596 s each on 16 vCPUs (AMD EPYC, Intel Xeon).", "melt and quench of the insulator on the channel with PET-MAD, 10 runs (283 atoms): 672 to 2,338 s each on 16 vCPUs (AMD EPYC, Intel Xeon).", "r²SCAN relaxation of the stack in our DFT code, 10 runs (373 atoms): 312 to 608 s each on 16 vCPUs (AMD EPYC, Intel Xeon)."]}